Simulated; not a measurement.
{"formula": "Y2MgCo2", "space_group": "C2/c", "property": "altermagnetism and spin splitting", "method": {"name": "r²SCAN", "program": "The DFT code and BoltzTraP2 26.3.1", "known_error": "Its classing of a given order agreed with a second analysis for all 137 antiferromagnets in our tests, and r²SCAN overstated the largest splitting by 40% in the one metal that we set against photoemission (Yang et al., arXiv:2405.12575)."}, "notes": ["The remaining notes are on the crystal's structure and ground state.", "r²SCAN puts the magnetic metals Cr, Fe and Co too low in energy beside many of their compounds, so one that has been made can seem unstable, most of all where that element is among its competing phases.", "r²SCAN can give a metal moments that are too large, or that the real one lacks, and can choose the wrong order."], "caution": "The crystal's structure or ground state is in some doubt; see the notes after the results.", "values": {"is_altermagnet": true, "largest_spin_moment_within_a_sphere_μB": 1.39, "wave_type": "d", "mean_splitting_in_the_top_1_eV_of_filled_states_eV": 0.083, "mean_splitting_in_the_bottom_1_eV_of_empty_states_eV": 0.11, "largest_splitting_in_those_filled_states_eV": 0.483, "largest_spin_polarisation_of_a_current_percent": 35, "is_clearly_below_other_sorts_of_order": null, "best_other_order_less_best_altermagnet_meV_per_magnetic_atom": 15}, "structure": {"cell": {"a": 10.118, "b": 5.549, "c": 7.579, "beta": 104.2}, "sites": [["Y", "8f", 0.149, 0.1422, 0.1468], ["Mg", "4e", 0, 0.6212, 0.25], ["Co", "8f", 0.1553, 0.3405, 0.5071]], "relaxed_in": "r²SCAN", "starting_structure": "a calculated one from the Alexandria database"}, "ground_state": {"method": "r²SCAN", "program": "dft", "energy_above_hull_meV_per_atom": 82, "magnetic_order": "antiferromagnetic"}, "notes_on_the_results": {"notes": ["In the calculated order, spins are parallel out to 3.59 Å, and opposed in all of the Co–Co pairs at 4.18 Å and in all at 4.37 Å. The real crystal's pattern can be another.", "It is an altermagnet, of d-wave type. No translation or inversion takes one spin's atoms to the other's, but a twofold rotation does. So the two spins' bands are split, with a sign that changes across two surfaces through Γ. Of the orders that were searched, the best that isn't an altermagnet lies 15 meV per Co higher. That compares the best order of each sort on the structure and k-points of the search's rougher runs, and so leaves out what each gains by relaxing. An order that alternates from cell to cell is no altermagnet. For each of the 5 distinct ways to double the cell, the one that is most like this order was also run, with no atom moved from this order's own relaxed structure. The lowest of those, which alternates across the (100) planes, lies 23 meV per Co higher. The energy that is given for the best other order counts the lowest of the doubled cells too.", "The splittings leave out spin–orbit coupling, and are between each band and the same band of the other spin at its k-point. A mean splitting is over a mesh of 1,009 k-points that is skewed to keep off the planes where symmetry allows no splitting. The largest splitting found in the top 1 eV of the filled states is 0.48 eV, between −0.06 and +0.42 eV from the Fermi level, at a point near k = (0.33, 0.33, −0.12). Bands are paired in order of energy, which understates a splitting where they cross. By BoltzTraP2, at 300 K and with one relaxation time for both spins, a current is polarised by up to 35%, one way roughly along [1 2 0] and the other way roughly along [1 −2 0]. Here k is in the reciprocal axes of the conventional cell.", "The remaining notes are on the crystal's structure and ground state.", "Another structure of this formula, one built by analogy with a form of Y₂Co₂Cd, in space group Cmmm, lies 78 meV per atom below the crystal."]}, "run_times": {"this_property": ["r²SCAN single point with band energies (10 atoms, 450 k-points, bands at 504 k-points, spin-polarised): 62 s on 16 vCPUs (AMD EPYC).", "BoltzTraP2, band interpolation and Boltzmann transport for one spin (10 atoms, 10 bands, 580 irreducible k-points): 3 s on 16 vCPUs (AMD EPYC).", "r²SCAN single point, 6 runs (spin-polarised): from 21 s to 1.9 min (both of those: 20 atoms, 120 k-points) on 16 vCPUs, summing to 4.6 min.", "Together these used 91 vCPU-minutes."]}}